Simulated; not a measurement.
{"material": "La₀.₅Y₀.₅ScO₃/PbSn₀.₅Ti₀.₅O₃ on PbSn₀.₅Ti₀.₅O₃(001)", "family": "junctions of perovskite oxides", "design": {"substrate": "PbSn0.5Ti0.5O3", "face": "001", "first": "La0.5Y0.5ScO3", "second": "PbSn0.5Ti0.5O3"}, "junction": "La₀.₅Y₀.₅ScO₃/PbSn₀.₅Ti₀.₅O₃ on PbSn₀.₅Ti₀.₅O₃(001)", "structure": "perovskite", "substrate": "PbSn₀.₅Ti₀.₅O₃", "face": "(001)", "method": {"program": "dft", "version": "0.2.0 for most permittivities and relaxations of superlattices", "settings": "PAW at 520 eV. Each layer is relaxed in r²SCAN as a strained bulk crystal. Its band edges are those of a dielectric-dependent hybrid, which is PBE0 with its share of exact exchange set once to the inverse of the layer's electronic permittivity in r²SCAN. r²SCAN adds the shifts from a finer k-mesh and from spin–orbit coupling. The potentials at the atoms of an r²SCAN superlattice line up the two layers, whose middles are held while the interfaces relax, and the barriers are the mean of its two interfaces'."}, "check_against_measurements": {"summary": "The barrier for holes was compared with five measured junctions (Schafranek et al., 2011; Treske et al., 2015; Baniecki et al., 2017; Kim et al., 2019; Hoffmann et al., 2026), which are too few for a verdict. Two of the five are photoemission values that their authors think 0.3 and 0.4 eV too small, and two more junctions were left out since laboratories disagree. Its mean error was 0.58 eV in a value, more than the measured values' mean size of 0.34 eV, and 0.43 eV in a change between two junctions, which beats predicting no change (0.73 eV) only through one of the five. Two barriers calculated as 1.1 eV were measured as 0.16 and 0.30 eV, and one calculated as −0.54 eV as 0.15 eV. HSE06, which hadn't been chosen beforehand, did better on the same five, with 0.37 eV in a value and 0.16 eV in a change. The barrier for electrons did worse than predicting no change, with a mean error of 1.2 eV on six junctions, whose values were derived from valence offsets and gaps, or from tunnelling fits that their authors call underestimates (Kim et al., 2017 and 2019; Cho et al., 2021). Alloys and the gaps are unchecked.", "properties": {"barrier for holes": {"bar": "missed, with too few cases, an error in a change of 0.43 eV, against a bar of 0.35 and 0.73 for predicting no change, and an error in a value of 0.58 eV, against a bar of 0.17", "least_change_taken_as_resolved": "0.75 eV"}}, "failed": {"barrier for electrons": "an error in a change of 0.83 eV, against a bar of 0.13 and 0.27 for predicting no change"}}, "warnings": "An alloy is one small ordered cell, the interfaces are undoped, and the atoms don't vibrate. Whether a layer could be grown, or would relax its strain, separate or take another structure, is untested. Each bulk layer keeps a centre of inversion, so a ferroelectric is calculated unpolarised. The superlattice's free planes can polarise. In five junctions with a titanate, barring their moves in the plane changed the r²SCAN line-up by up to 0.05 eV. Relaxed in the DFT code's r²SCAN, eleven alloys' lattice constants lay from 0.1% below to 0.8% above the interpolated ones, so an alloy's strains can be out by that much. Two B cations in equal amounts are in rock-salt order, whose gap may be far from a random alloy's. The layers share an AO plane at one interface and a BO₂ plane at the other, and the barriers are the mean of the two. Those planes leave no charge even where the cations' valences differ, so any electron gas is left out.", "definitions": "The barrier for electrons is the second layer's conduction edge less the first's, and that for holes is the first's valence edge less the second's. Of the four methods, the last is the result, and the only one that the check against measurements speaks of. The substrate only sets the lattice in the plane. Strain is positive under tension, against a lattice that in an alloy is interpolated linearly between calculated ones.", "barriers_from_the_first_layer_into_the_second_eV": {"r²SCAN": {"electrons": -1.479, "holes": -0.32}, "HSE06": {"electrons": -1.835, "holes": -0.558}, "dielectric-dependent hybrid": {"electrons": -2.014, "holes": -0.842}, "that hybrid with spin–orbit coupling": {"electrons": -2.186, "holes": -0.815}}, "calculated_alignment": "straddling (type I)", "layers": [{"material": "La₀.₅Y₀.₅ScO₃", "is_an_ordered_model_of_an_alloy": true, "strains_along_the_cell_vectors_in_the_plane_percent": [0.16, 0.16], "principal_strains_in_the_plane_percent": [0.16, 0.16], "strain_along_the_growth_percent": 0.14, "mean_bonds_A": {"Sc–O": 2.105}, "mean_B_O_B_angles_degrees": {"in the plane": 145.0, "across the plane": 142.0}, "electronic_permittivity_r2scan": 4.5, "share_of_exact_exchange": 0.222, "orbitals_of_the_edges_r2scan": {"valence": {"O 2p": 0.952, "La 5p": 0.012, "La 5d": 0.012, "Y 4d": 0.015}, "conduction": {"O 2p": 0.038, "Sc 3d": 0.688, "La 5d": 0.097, "La 4f": 0.153, "Y 4d": 0.023}}, "gap_eV": {"r²SCAN": 4.557, "HSE06": 5.849, "dielectric-dependent hybrid": 6.314, "that hybrid with spin–orbit coupling": 6.299}, "structure_before_relaxing_A": {"symbols": ["O", "O", "O", "O", "O", "O", "O", "O", "O", "O", "O", "O", "Sc", "Sc", "Sc", "Sc", "La", "Y", "La", "Y"], "cell": [[5.662, 0.0, 0.0], [0.0, 5.662, 0.0], [0.0, 0.0, 7.987373]], "positions": [[1.27395, 1.55705, -0.199673], [4.10495, 1.27395, 0.199673], [1.55705, 4.38805, -0.199673], [4.38805, 4.10495, 0.199673], [0.283116, 0.0, 1.996843], [2.547884, 2.831, 1.996843], [1.27395, 1.55705, 4.193359], [4.10495, 1.27395, 3.794013], [1.55705, 4.38805, 4.193359], [4.38805, 4.10495, 3.794013], [-0.283116, 0.0, 5.990529], [3.114116, 2.831, 5.990529], [0.0, 0.0, 0.0], [2.831, 2.831, 0.0], [0.0, 0.0, 3.993686], [2.831, 2.831, 3.993686], [2.831, 0.0, 1.996843], [0.0, 2.831, 1.996843], [2.831, 0.0, 5.990529], [0.0, 2.831, 5.990529]]}, "structure_after_relaxing_A": {"symbols": ["O", "O", "O", "O", "O", "O", "O", "O", "O", "O", "O", "O", "Sc", "Sc", "Sc", "Sc", "La", "Y", "La", "Y"], "cell": [[5.662, 0.0, 0.0], [0.0, 5.662, 0.0], [0.0, 0.0, 8.006029]], "positions": [[1.107648, 1.73233, 7.487885], [3.973402, 1.141501, 0.433336], [1.688598, 4.520499, 7.572693], [4.554352, 3.92967, 0.518144], [0.560447, 0.322437, 2.001507], [2.11809, 2.994405, 2.001507], [1.107648, 1.73233, 4.521159], [3.973402, 1.141501, 3.569678], [1.688598, 4.520499, 4.436351], [4.554352, 3.92967, 3.48487], [5.101553, -0.322437, 6.004522], [3.54391, 2.667595, 6.004522], [-0.0, -0.0, -0.0], [2.831, 2.831, -0.0], [-0.0, -0.0, 4.003014], [2.831, 2.831, 4.003014], [2.880578, -0.262064, 2.001507], [-0.088125, 2.54407, 2.001507], [2.781422, 0.262064, 6.004522], [0.088125, 3.11793, 6.004522]]}}, {"material": "PbSn₀.₅Ti₀.₅O₃", "is_an_ordered_model_of_an_alloy": true, "strains_along_the_cell_vectors_in_the_plane_percent": [0.0, 0.0], "principal_strains_in_the_plane_percent": [0.0, 0.0], "strain_along_the_growth_percent": -0.33, "mean_bonds_A": {"Sn–O": 2.061, "Ti–O": 1.969}, "mean_B_O_B_angles_degrees": {"in the plane": 166.6, "across the plane": 164.1}, "electronic_permittivity_r2scan": 6.36, "share_of_exact_exchange": 0.157, "orbitals_of_the_edges_r2scan": {"valence": {"O 2p": 0.714, "Pb 6s": 0.276}, "conduction": {"O 2s": 0.193, "O 2p": 0.041, "Sn 5s": 0.128, "Ti 4s": 0.005, "Ti 3d": 0.403, "Pb 6p": 0.228}}, "gap_eV": {"r²SCAN": 2.758, "HSE06": 3.456, "dielectric-dependent hybrid": 3.459, "that hybrid with spin–orbit coupling": 3.298}, "structure_before_relaxing_A": {"symbols": ["O", "O", "O", "O", "O", "O", "O", "O", "O", "O", "O", "O", "Sn", "Ti", "Ti", "Sn", "Pb", "Pb", "Pb", "Pb"], "cell": [[5.662, 0.0, 0.0], [0.0, 5.662, 0.0], [0.0, 0.0, 8.007]], "positions": [[1.27395, 1.55705, -0.200182], [4.10495, 1.27395, 0.200182], [1.55705, 4.38805, -0.200182], [4.38805, 4.10495, 0.200182], [0.28309, 0.0, 2.00175], [2.54791, 2.831, 2.00175], [1.27395, 1.55705, 4.203682], [4.10495, 1.27395, 3.803318], [1.55705, 4.38805, 4.203682], [4.38805, 4.10495, 3.803318], [-0.28309, 0.0, 6.00525], [3.11409, 2.831, 6.00525], [0.0, 0.0, 0.0], [2.831, 2.831, 0.0], [0.0, 0.0, 4.0035], [2.831, 2.831, 4.0035], [2.831, 0.0, 2.00175], [0.0, 2.831, 2.00175], [2.831, 0.0, 6.00525], [0.0, 2.831, 6.00525]]}, "structure_after_relaxing_A": {"symbols": ["O", "O", "O", "O", "O", "O", "O", "O", "O", "O", "O", "O", "Sn", "Ti", "Ti", "Sn", "Pb", "Pb", "Pb", "Pb"], "cell": [[5.662, 0.0, 0.0], [0.0, 5.662, 0.0], [-0.02824, 0.0, 7.980373]], "positions": [[1.36568, 1.500581, 7.759483], [4.156462, 1.389417, 0.221026], [1.477299, 4.272583, 7.759347], [4.26808, 4.161419, 0.22089], [0.270528, 0.007151, 2.044269], [2.546352, 2.838151, 1.945918], [1.311342, 1.441583, 4.211213], [4.2108, 1.330419, 3.769296], [1.42296, 4.331581, 4.211077], [4.322419, 4.220417, 3.76916], [5.363232, -0.007151, 5.936104], [3.087408, 2.823849, 6.034456], [0.0, -0.0, 0.0], [2.831, 2.831, 0.0], [-0.01412, -0.0, 3.990187], [2.81688, 2.831, 3.990187], [2.86524, -0.021586, 1.991789], [-0.04836, 2.809414, 1.998397], [2.76852, 0.021586, 5.988584], [0.02012, 2.852586, 5.981976]]}}], "superlattice": {"thicknesses_A": {"La₀.₅Y₀.₅ScO₃": 22.0, "PbSn₀.₅Ti₀.₅O₃": 25.9}, "atoms_held": [1, 3, 6, 8, 11, 14, 17, 20, 23, 26, 29, 31, 34, 36, 39, 42, 45, 48, 51, 53, 56, 59, 63, 66, 70, 73, 76, 79, 82, 85, 89, 92, 95, 98, 102, 105, 108, 111, 115, 118], "structure_before_relaxing_A": {"symbols": ["O", "O", "O", "O", "O", "O", "O", "O", "O", "O", "O", "O", "O", "O", "O", "O", "O", "O", "O", "O", "O", "O", "O", "O", "O", "O", "O", "O", "O", "O", "O", "O", "O", "Sc", "Sc", "Sc", "Sc", "Sc", "Sc", "Sc", "Sc", "Sc", "Sc", "Sc", "La", "La", "La", "Y", "Y", "Y", "La", "La", "Y", "Y", "Y", "O", "O", "O", "O", "O", "O", "O", "O", "O", "O", "O", "O", "O", "O", "O", "O", "O", "O", "O", "O", "O", "O", "O", "O", "O", "O", "O", "O", "O", "O", "O", "O", "O", "O", "O", "O", "O", "O", "O", "Sn", "Sn", "Sn", "Ti", "Ti", "Ti", "Ti", "Ti", "Ti", "Ti", "Sn", "Sn", "Sn", "Pb", "Pb", "Pb", "Pb", "Pb", "Pb", "Pb", "Pb", "Pb", "Pb", "Pb", "Pb", "Pb"], "cell": [[5.662, 0.0, 0.0], [0.0, 5.662, 0.0], [-0.09178, 0.0, 47.952792]], "positions": [[1.015868, 1.73233, 47.434648], [1.107648, 1.73233, 7.487885], [1.107648, 1.73233, 15.493914], [3.973402, 1.141501, 8.439365], [3.973402, 1.141501, 16.445394], [1.596818, 4.520499, 47.519456], [1.688598, 4.520499, 7.572693], [1.688598, 4.520499, 15.578722], [4.554352, 3.92967, 8.524173], [4.554352, 3.92967, 16.530202], [0.560447, 0.322437, 2.001507], [0.560447, 0.322437, 10.007536], [0.560447, 0.322437, 18.013565], [2.11809, 2.994405, 2.001507], [2.11809, 2.994405, 10.007536], [2.11809, 2.994405, 18.013565], [1.107648, 1.73233, 4.521159], [1.107648, 1.73233, 12.527188], [1.107648, 1.73233, 20.533217], [3.973402, 1.141501, 3.569678], [3.973402, 1.141501, 11.575707], [3.973402, 1.141501, 19.581736], [1.688598, 4.520499, 4.436351], [1.688598, 4.520499, 12.44238], [1.688598, 4.520499, 20.448409], [4.554352, 3.92967, 3.48487], [4.554352, 3.92967, 11.490899], [4.554352, 3.92967, 19.496928], [5.101553, 5.339563, 6.004522], [5.101553, 5.339563, 14.010551], [3.54391, 2.667595, 6.004522], [3.54391, 2.667595, 14.010551], [3.54391, 2.667595, 22.01658], [-0.0, -0.0, 0.0], [-0.0, -0.0, 8.006029], [-0.0, -0.0, 16.012058], [2.831, 2.831, 8.006029], [2.831, 2.831, 16.012058], [-0.0, -0.0, 4.003014], [-0.0, -0.0, 12.009043], [-0.0, -0.0, 20.015072], [2.831, 2.831, 4.003014], [2.831, 2.831, 12.009043], [2.831, 2.831, 20.015072], [2.880578, 5.399936, 2.001507], [2.880578, 5.399936, 10.007536], [2.880578, 5.399936, 18.013565], [5.573875, 2.54407, 2.001507], [5.573875, 2.54407, 10.007536], [5.573875, 2.54407, 18.013565], [2.781422, 0.262064, 6.004522], [2.781422, 0.262064, 14.010551], [0.088125, 3.11793, 6.004522], [0.088125, 3.11793, 14.010551], [0.088125, 3.11793, 22.01658], [1.38686, 1.500581, 23.790783], [1.35862, 1.500581, 31.771156], [1.33038, 1.500581, 39.751529], [4.149402, 1.389417, 24.232699], [4.121162, 1.389417, 32.213072], [4.092922, 1.389417, 40.193445], [4.156462, 1.389417, 0.221026], [1.498479, 4.272583, 23.790647], [1.470239, 4.272583, 31.77102], [1.441999, 4.272583, 39.751393], [4.26102, 4.161419, 24.232563], [4.23278, 4.161419, 32.212936], [4.20454, 4.161419, 40.193309], [4.26808, 4.161419, 0.22089], [0.263468, 0.007151, 26.055942], [0.235228, 0.007151, 34.036315], [0.206988, 0.007151, 42.016688], [2.539292, 2.838151, 25.957591], [2.511052, 2.838151, 33.937964], [2.482812, 2.838151, 41.918337], [1.304282, 1.441583, 28.222886], [1.276042, 1.441583, 36.203259], [1.247802, 1.441583, 44.183632], [4.20374, 1.330419, 27.780969], [4.1755, 1.330419, 35.761342], [4.14726, 1.330419, 43.741715], [1.4159, 4.331581, 28.22275], [1.38766, 4.331581, 36.203123], [1.35942, 4.331581, 44.183496], [4.315359, 4.220417, 27.780833], [4.287119, 4.220417, 35.761206], [4.258879, 4.220417, 43.741579], [5.384412, 5.654849, 21.967404], [5.356172, 5.654849, 29.947777], [5.327932, 5.654849, 37.92815], [5.299692, 5.654849, 45.908523], [3.080348, 2.823849, 30.046129], [3.052108, 2.823849, 38.026502], [3.023868, 2.823849, 46.006875], [-0.00706, -0.0, 24.011673], [-0.0353, -0.0, 31.992046], [-0.06354, -0.0, 39.972419], [2.82394, 2.831, 24.011673], [2.7957, 2.831, 31.992046], [2.76746, 2.831, 39.972419], [2.831, 2.831, -0.0], [-0.02118, -0.0, 28.00186], [-0.04942, -0.0, 35.982233], [-0.07766, -0.0, 43.962606], [2.80982, 2.831, 28.00186], [2.78158, 2.831, 35.982233], [2.75334, 2.831, 43.962606], [2.85818, 5.640414, 26.003462], [2.82994, 5.640414, 33.983835], [2.8017, 5.640414, 41.964208], [5.60658, 2.809414, 26.01007], [5.57834, 2.809414, 33.990443], [5.5501, 2.809414, 41.970816], [2.7897, 0.021586, 22.019884], [2.76146, 0.021586, 30.000257], [2.73322, 0.021586, 37.98063], [2.70498, 0.021586, 45.961003], [0.01306, 2.852586, 29.993649], [-0.01518, 2.852586, 37.974022], [-0.04342, 2.852586, 45.954395]]}, "structure_after_relaxing_A": {"symbols": ["O", "O", "O", "O", "O", "O", "O", "O", "O", "O", "O", "O", "O", "O", "O", "O", "O", "O", "O", "O", "O", "O", "O", "O", "O", "O", "O", "O", "O", "O", "O", "O", "O", "Sc", "Sc", "Sc", "Sc", "Sc", "Sc", "Sc", "Sc", "Sc", "Sc", "Sc", "La", "La", "La", "Y", "Y", "Y", "La", "La", "Y", "Y", "Y", "O", "O", "O", "O", "O", "O", "O", "O", "O", "O", "O", "O", "O", "O", "O", "O", "O", "O", "O", "O", "O", "O", "O", "O", "O", "O", "O", "O", "O", "O", "O", "O", "O", "O", "O", "O", "O", "O", "O", "Sn", "Sn", "Sn", "Ti", "Ti", "Ti", "Ti", "Ti", "Ti", "Ti", "Sn", "Sn", "Sn", "Pb", "Pb", "Pb", "Pb", "Pb", "Pb", "Pb", "Pb", "Pb", "Pb", "Pb", "Pb", "Pb"], "cell": [[5.662, 0.0, 0.0], [0.0, 5.662, 0.0], [-0.09178, 0.0, 47.952792]], "positions": [[1.161276, 1.713102, 47.800665], [1.107648, 1.73233, 7.487885], [1.108027, 1.724323, 15.482333], [3.973402, 1.141501, 8.439365], [3.953768, 1.124168, 16.432544], [1.652427, 4.494401, 47.825885], [1.688598, 4.520499, 7.572693], [1.681756, 4.514741, 15.580553], [4.554352, 3.92967, 8.524173], [4.543278, 3.928916, 16.568453], [0.497752, 0.297483, 2.023583], [0.560447, 0.322437, 10.007536], [0.553915, 0.322334, 18.013937], [2.198666, 2.955977, 1.98539], [2.11809, 2.994405, 10.007536], [2.115307, 2.986925, 18.019908], [1.115867, 1.742233, 4.511373], [1.107648, 1.73233, 12.527188], [1.000633, 1.801681, 20.454599], [3.971367, 1.142995, 3.585593], [3.973402, 1.141501, 11.575707], [3.985522, 1.19483, 19.527644], [1.713717, 4.539488, 4.397689], [1.688598, 4.520499, 12.44238], [1.612095, 4.473764, 20.408922], [4.576477, 3.918489, 3.487448], [4.554352, 3.92967, 11.490899], [4.51252, 3.950288, 19.579567], [5.104673, 5.334451, 6.00649], [5.101553, 5.339563, 14.010551], [3.547171, 2.671103, 6.006408], [3.54391, 2.667595, 14.010551], [3.424697, 2.832624, 22.108802], [0.00529, -0.076094, 0.034449], [0.0, 0.0, 8.006029], [-0.006075, 0.004026, 16.015061], [2.831, 2.831, 8.006029], [2.825066, 2.823903, 16.017536], [-0.009174, 0.000315, 4.011298], [0.0, 0.0, 12.009043], [-0.01421, 0.027579, 20.001074], [2.858741, 2.842865, 4.01362], [2.831, 2.831, 12.009043], [2.783019, 2.797543, 20.01745], [2.853969, 5.441541, 1.99029], [2.880578, 5.399936, 10.007536], [2.871899, 5.389986, 18.015963], [5.569869, 2.538957, 1.971109], [5.573875, 2.54407, 10.007536], [5.557554, 2.553488, 18.075017], [2.778937, 0.265211, 6.001443], [2.781422, 0.262064, 14.010551], [0.090119, 3.11298, 6.002714], [0.088125, 3.11793, 14.010551], [0.081065, 3.14653, 21.9552], [1.128344, 1.721417, 23.586382], [1.35862, 1.500581, 31.771156], [1.435628, 1.421401, 39.784109], [3.992904, 1.313189, 24.286796], [4.121162, 1.389417, 32.213072], [4.223471, 1.549405, 40.174005], [4.052678, 1.358659, 0.455876], [1.489157, 4.31521, 23.635175], [1.470239, 4.272583, 31.77102], [1.33722, 4.194698, 39.747159], [4.305397, 4.108412, 24.298917], [4.23278, 4.161419, 32.212936], [4.053154, 4.330274, 40.154616], [4.422067, 4.014253, 0.531744], [0.275752, 0.065835, 26.018648], [0.235228, 0.007151, 34.036315], [0.190522, 0.119709, 42.014823], [2.475701, 2.825759, 25.943165], [2.511052, 2.838151, 33.937964], [2.519757, 2.944773, 41.93749], [1.295552, 1.455322, 28.223115], [1.276042, 1.441583, 36.203259], [1.263591, 1.490734, 44.185252], [4.183794, 1.325947, 27.782401], [4.1755, 1.330419, 35.761342], [4.231632, 1.460778, 43.772424], [1.402117, 4.341706, 28.212258], [1.38766, 4.331581, 36.203123], [1.366865, 4.382354, 44.175943], [4.314196, 4.241941, 27.780151], [4.287119, 4.220417, 35.761206], [4.196271, 4.335153, 43.80783], [5.205213, 5.399555, 22.033201], [5.355646, 5.677255, 29.943991], [5.327932, 5.654849, 37.92815], [5.345025, 5.789929, 45.916471], [3.072973, 2.818808, 30.035682], [3.052108, 2.823849, 38.026502], [3.018335, 2.927284, 46.063183], [-0.031681, 0.069343, 23.990968], [-0.0353, 0.0, 31.992046], [-0.071427, -0.000717, 39.973607], [2.905827, 2.88839, 23.948616], [2.7957, 2.831, 31.992046], [2.778449, 2.835036, 39.970148], [2.758189, 2.793502, 0.062884], [-0.018574, 0.002798, 28.006331], [-0.04942, 0.0, 35.982233], [-0.107466, -0.030863, 44.005886], [2.812758, 2.848235, 27.981678], [2.78158, 2.831, 35.982233], [2.755617, 2.838622, 43.990504], [2.881262, 5.683501, 26.054898], [2.82994, 5.640414, 33.983835], [2.753982, 5.540025, 41.954279], [5.682733, 2.803629, 25.994524], [5.57834, 2.809414, 33.990443], [5.572545, 2.652852, 41.999983], [2.747237, 0.126956, 21.99456], [2.771592, 0.045886, 29.999372], [2.73322, 0.021586, 37.98063], [2.66192, -0.100991, 45.946048], [0.019561, 2.844119, 29.993274], [-0.01518, 2.852586, 37.974022], [-0.083783, 2.635948, 45.936991]]}}, "run_times": ["r²SCAN relaxation of a strained layer in the DFT code, 4 runs (20 atoms): 60 to 148 s each on 16 vCPUs (AMD EPYC, Intel Xeon).", "r²SCAN bands and permittivity of a strained layer in the DFT code, 2 runs (20 atoms): 98 to 137 s each on 16 vCPUs (AMD EPYC, Intel Xeon).", "r²SCAN, HSE06, dielectric-dependent hybrid and spin–orbit levels of a strained layer in the DFT code, 2 runs (20 atoms): 155 to 229 s each on 16 vCPUs (AMD EPYC, Intel Xeon).", "r²SCAN relaxation of the superlattice (120 atoms): 539 s on 16 vCPUs (Intel Xeon)."]}